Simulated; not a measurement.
{"series": "elimination from an adsorbed fragment, as the cover of the other sites changes (reaction: GeH₂* → Ge* + H₂(g); crystal: Si; face: (001)-2×1; bridging the two atoms of one dimer (Si and Si))", "what_changes": "the cover of the other sites", "about": "These values are gathered from the members' own records, and the series may have further members that aren't given here. A pair of members is compared in the methods that have both. The methods disagree on it if two put it in opposite orders, each by more than any stated margin, and it's otherwise too close to tell if one is within that margin. Signs are counted likewise. A percentage is null where the mean size is within the margin. Agreement between methods doesn't show that they're right.", "quantities": [{"quantity": "the reaction energy, in eV", "methods_and_checks": ["Plane-wave PAW DFT on slabs in the DFT code, with no zero-point terms. A learned potential proposed the structures, r²SCAN+rVV10 converged them, and any other method is a single point on those. This sort of step hasn't been checked against measurements. Where 17 of our saddles' energies from the gas were set against experiments, mostly for small molecules on silicon and metals, r²SCAN+rVV10 was off by 0.38 eV on average (70% of their mean size), and too low in 16. On the same structures the error was 0.30 eV (55%) in rev-vdW-DF2, 0.28 eV (51%) in RPBE. RPBE has no dispersion term, so can put a state that dispersion binds, as it does a large adsorbed molecule, far too high. The methods' agreement is therefore also counted without it."], "members": [{"member": "H", "r²SCAN+rVV10": 1.0, "HSE06-D3(BJ)": 1.01, "rev-vdW-DF2": 0.66, "RPBE": 0.59}, {"member": "none", "r²SCAN+rVV10": 1.0, "HSE06-D3(BJ)": 0.98, "rev-vdW-DF2": 0.62, "RPBE": 0.56}], "agreement": {"margin": 0.03, "all methods but RPBE": {"on_each_member's_sign": {"agree": 2, "disagree": 0}, "on_each_pair's_order": {"agree": 0, "disagree": 0, "too_close_to_tell": 1}}, "all methods": {"on_each_member's_sign": {"agree": 2, "disagree": 0}, "on_each_pair's_order": {"agree": 0, "disagree": 0, "too_close_to_tell": 1}}, "HSE06-D3(BJ) against r²SCAN+rVV10": {"on_each_member's_sign": {"agree": 2, "disagree": 0}, "on_each_pair's_order": {"agree": 0, "disagree": 0, "too_close_to_tell": 1}, "mean_difference": -0.005, "mean_absolute_difference_as_percent_of_the_mean_size": 1.5, "mean_absolute_difference_in_changes_between_members_as_percent_of_their_mean_size": null}, "rev-vdW-DF2 against r²SCAN+rVV10": {"on_each_member's_sign": {"agree": 2, "disagree": 0}, "on_each_pair's_order": {"agree": 0, "disagree": 0, "too_close_to_tell": 1}, "mean_difference": -0.36, "mean_absolute_difference_as_percent_of_the_mean_size": 36.0, "mean_absolute_difference_in_changes_between_members_as_percent_of_their_mean_size": null}, "RPBE against r²SCAN+rVV10": {"on_each_member's_sign": {"agree": 2, "disagree": 0}, "on_each_pair's_order": {"agree": 0, "disagree": 0, "too_close_to_tell": 1}, "mean_difference": -0.425, "mean_absolute_difference_as_percent_of_the_mean_size": 42.5, "mean_absolute_difference_in_changes_between_members_as_percent_of_their_mean_size": null}}}]}